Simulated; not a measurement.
{"formula": "Fe2CoGa", "space_group": "F-43m", "property": "relaxed structure and ground state", "method": {"name": "optB88-vdW", "program": "VASP 6.6.1", "in_general": "The crystal is relaxed with density functional theory in VASP, a plane-wave PAW code, using optB88-vdW, a nonlocal van der Waals functional, with spin. DFT starts from a learned potential's guess (PET-MAD or PET-OMat) where that lies near the starting structure, and from the starting structure too where the guess goes far. A few collinear magnetic orders are tried wherever a moment survives, and the relaxation keeps the starting symmetry unless such an order lowers it. All this is at 0 K, for perfectly ordered crystals, without zero-point energy, spin–orbit coupling or a Hubbard U. VASP gives the energies, forces and stresses, and our own optimiser moves the atoms and the cell, with the stress corrected for the finite cutoff.", "caveats": ["This functional's exchange is a GGA's, which makes a magnetic insulator's gap far too narrow, or closes it. In our test rev-vdW-DF2 gave NiCl₂ 1.0 eV, where HSE06 gave 4.2."]}, "notes": ["This functional's exchange is a GGA's, which makes a magnetic insulator's gap far too narrow, or closes it. In our test rev-vdW-DF2 gave NiCl₂ 1.0 eV, where HSE06 gave 4.2."], "values": {"volume_Å3_per_atom": 11.66, "density_g_per_cm3": 8.56, "formation_energy_eV_per_atom": -0.119, "band_gap_eV": 0.0, "magnetic_order": "ferromagnetic", "net_spin_moment_μB_per_formula_unit": 5.13, "largest_atomic_spin_moment_μB": 2.56}, "structure": {"cell": {"a": 5.713}, "sites": [["Fe", "4a", 0, 0, 0], ["Fe", "4c", 0.25, 0.25, 0.25], ["Co", "4b", 0.5, 0.5, 0.5], ["Ga", "4d", 0.75, 0.75, 0.75]], "relaxed_in": "optB88-vdW", "starting_structure": "a calculated one from the Materials Project", "before_relaxation": {"space_group": "F-43m", "cell": {"a": 5.711}, "sites": [["Fe", "4a", 0, 0, 0], ["Fe", "4c", 0.25, 0.25, 0.25], ["Co", "4b", 0.5, 0.5, 0.5], ["Ga", "4d", 0.75, 0.75, 0.75]]}}, "notes_on_the_results": {"notes": ["Relaxed Fe₂CoGa: space group F-43m, 4 atoms in the primitive cell, 11.66 Å³ per atom, 8.56 g/cm³", "Neighbours: Fe1 has 4 Fe at 2.47 Å, 4 Ga at 2.47 Å and 6 Co at 2.86 Å. Fe2 has 4 Co at 2.47 Å, 4 Fe at 2.47 Å and 6 Ga at 2.86 Å. Co has 10 Fe (4 at 2.47 and 6 at 2.86 Å) and 4 Ga at 2.47 Å. Ga has 10 Fe (4 at 2.47 and 6 at 2.86 Å) and 4 Co at 2.47 Å.", "Formation energy: −0.119 eV per atom, from ferromagnetic bcc Fe (space group Im-3m), ferromagnetic hcp Co (space group P6_3/mmc) and α-Ga (space group Cmce).", "Magnetism: ferromagnetic, with a net moment of 5.13 μB per formula unit (μ₀M = 1.281 T). The moments within atomic spheres, whose radii are about 0.4 of each atom's shortest bond and so grow with it, are Fe1 1.69, Fe2 2.56, Co 1.07, Ga −0.06 μB.", "This is the lowest state found from 17 collinear starts. On the structure relaxed from parallel spins, rougher runs with fewer k-points give the states these energies in meV per Fe or Co atom, by the share of pairs that are opposed: parallel, 0; 1/4 of Fe1–Fe2 at 2.47 Å and 1/3 of Co–Fe1 at 2.86 Å (0.9 μB on Co), +78; 1/4 of Fe1–Fe2 at 2.47 Å and half of Co–Fe1 at 2.86 Å (0.8 μB on Co), +81; all of Fe1–Fe2 at 2.47 Å and all of Co–Fe1 at 2.86 Å (0.8 μB on Co), +222. With each relaxed and with the full k-points, the best other state lies 78 meV per Fe or Co atom higher. The list leaves out further states, from +119 up.", "Band gap (optB88-vdW): none, so it is a metal. The density of states at the Fermi level, averaged over about 0.1 eV, is 0.88 per eV per atom. Its spin polarisation is 40%, in favour of the minority spin."]}, "run_times": {"this_calculation": ["The learned potential PET-OMat, first guess at the structure, which DFT may not use (4 atoms): 11 s on 4 vCPUs (AMD EPYC).", "VASP, optB88-vdW single point, 20 runs: from 22 s (4 atoms, 5×5×5 k-mesh, spin-polarised, light settings) to 51 min (8 atoms, 256 k-points, spin-polarised, light settings) on 16 vCPUs, summing to 2.2 h.", "VASP, optB88-vdW single point (16 atoms, 128 k-points, spin-polarised, light settings): 8.0 min on 32 vCPUs (AMD EPYC).", "The learned potential PET-OMat, finite-difference Hessian to precondition DFT's relaxation, 5 runs: from 6 s (4 atoms) to 10 s (8 atoms) on 4 vCPUs, summing to 39 s.", "VASP, optB88-vdW relaxation, 6 runs (spin-polarised, 3 steps): from 91 s (4 atoms, 432 k-points) to 11 min (8 atoms, 500 k-points) on 16 vCPUs, summing to 35 min.", "VASP, optB88-vdW single point with band energies (4 atoms, 13×13×13 k-mesh, bands at 96 k-points, spin-polarised): 1.9 min on 16 vCPUs (Intel Xeon).", "Together these used 50 vCPU-hours."]}}